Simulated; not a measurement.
{"formula": "RbLa3F10", "space_group": "Fm-3m", "property": "refractive index and optical absorption", "method": {"name": "r²SCAN by independent particles, moved to HSE06's gap, without excitons, local fields, phonons or spin–orbit coupling", "program": "dft", "known_error": "In our tests on 54 crystals with direct gaps over 1.2 eV, it missed the refractive index measured below the gap by 3% on average, while Abbe numbers were about a quarter too high, and absorption near the edge was often only half the measured."}, "notes": ["r²SCAN misplaces the f levels of La, so the transitions from or to them are unreliable.", "The onsets rest on HSE06's gap, which is too narrow in such halides, and leave out excitons, which lower a real edge and so take back part of that error. In our tests on five, that gap lay from 1.5 eV under the measured edge of absorption to 0.3 above it.", "The remaining notes are on the crystal's structure and ground state.", "The gap of a halide in r²SCAN is typically 25 to 35% too narrow, by our tests."], "values": {"refractive_index_at_long_wavelengths": 1.52, "electronic_permittivity": 2.33, "refractive_index_at_589_nm": 1.53, "abbe_number": 89, "onset_of_direct_absorption_at_1_per_μm_eV": 9.0, "onset_above_band_gap_eV": 0.28, "onset_of_direct_absorption_at_10_per_μm_eV": 9.07, "direct_absorption_at_589_nm_per_μm": 0, "efficiency_of_an_ideal_solar_cell_0.5_μm_thick_by_direct_absorption_percent": 0.0}, "structure": {"cell": {"a": 12.339}, "sites": [["Rb", "8c", 0.25, 0.25, 0.25], ["La", "24e", 0.2602, 0, 0], ["F", "32f", 0.3884, 0.3884, 0.3884], ["F", "48h", 0, 0.1658, 0.1658]], "relaxed_in": "r²SCAN", "starting_structure": "a calculated one from the Alexandria database"}, "ground_state": {"method": "r²SCAN", "program": "dft", "energy_above_hull_meV_per_atom": 30, "magnetic_order": "none"}, "notes_on_the_results": {"notes": ["Every transition is moved up by 1.62 eV, which makes the least direct gap 8.75 eV, as in HSE06. The band gap in HSE06 is 8.72 eV, and without phonons nothing is absorbed between the two.", "The transition across r²SCAN's least direct gap, at Γ, is forbidden or nearly so: its Kane energy 2|p|²/m is under 0.01 eV. The first transition at that point whose mean Kane energy is 1 eV or more lies 0.67 eV higher.", "Up to 16 eV, the mean ε₂, smoothed by 0.1 eV, has peaks of 1.5 at 9.5 eV, 3.9 at 12.3 eV and 3.6 at 13.5 eV."]}, "run_times": {"this_property": ["HSE06 single point with band energies (28 atoms, 16 k-points, bands at 2 k-points): 27 s on 16 vCPUs (Intel Xeon).", "r²SCAN single point with independent-particle optics (28 atoms, 4×4×4 k-mesh, 293 bands, k·p interpolation between the k-points): 3.2 min on 4 vCPUs (Intel Xeon).", "r²SCAN single point with independent-particle optics (28 atoms, 4×4×4 k-mesh, 1 k-point for the optics, 142 empty bands): 57 s on 4 vCPUs (Intel Xeon).", "Together these used 24 vCPU-minutes."]}}